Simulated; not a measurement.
{"formula": "CsPb2GaF8", "space_group": "P-1", "property": "electric field gradients and quadrupole couplings", "method": {"name": "r²SCAN", "program": "dft", "known_error": "In our tests on 74 crystals, 83 quadrupole couplings of various elements lay typically 10% from the measured ones, and within 25% four times in five, though small ones can be far off."}, "notes": ["The gradients are for atoms at rest. Vzz is the tensor's principal value of largest size. A coupling is the size of eQVzz/h, for the isotope's tabulated quadrupole moment Q (Stone, IAEA, INDC(NDS)-0833, 2021). A site's number counts its element's sites in the structure's order.", "Spin–orbit coupling is left out, which can move the gradients at and beside Pb. In our tests it moved some heavy elements' by next to nothing, and Bi's in Bi₂Se₃ by over half.", "We haven't compared a gradient at Pb with measurement, so the known error doesn't cover it.", "The remaining notes are on the crystal's structure and ground state.", "Without spin–orbit coupling, the gap in r²SCAN of a halide of Tl or Pb is typically about 10% too narrow.", "With spin–orbit coupling a gap in r²SCAN is usually too narrow, so it needn't be nearer the real one than the gap without."], "caution": "Some of these results are doubtful; see the notes after them.", "values": {"sites": {"Cs": {"Vzz_1e21_V_per_m2": 11.1, "asymmetry": 0.33, "isotope": "133Cs", "quadrupole_coupling_size_MHz": 0.918, "highest_NQR_line_MHz": 0.195}, "Pb": {"Vzz_1e21_V_per_m2": -24.6, "asymmetry": 0.28}, "Ga": {"Vzz_1e21_V_per_m2": 3.16, "asymmetry": 0.88, "Vzz_axis": "towards a neighbouring F", "isotope": "69Ga", "quadrupole_coupling_size_MHz": 13.1, "highest_NQR_line_MHz": 7.34}, "F1": {"Vzz_1e21_V_per_m2": 6.68, "asymmetry": 0.44}, "F2": {"Vzz_1e21_V_per_m2": 10.2, "asymmetry": 0.19}, "F3": {"Vzz_1e21_V_per_m2": 5.79, "asymmetry": 0.19}, "F4": {"Vzz_1e21_V_per_m2": -7.28, "asymmetry": 0.89}}}, "structure": {"cell": {"a": 5.268, "b": 5.542, "c": 7.574, "alpha": 84.32, "beta": 67.7, "gamma": 84.28}, "sites": [["Cs", "1a", 0, 0, 0], ["Pb", "2i", 0.402, 0.4793, 0.2761], ["Ga", "1b", 0, 0, 0.5], ["F", "2i", 0.0676, 0.2715, 0.6055], ["F", "2i", 0.2187, 0.7878, 0.6018], ["F", "2i", 0.2415, 0.4925, 0.0352], ["F", "2i", 0.3198, 0.0612, 0.2709]], "relaxed_in": "r²SCAN", "starting_structure": "a calculated one from the Alexandria database"}, "ground_state": {"method": "r²SCAN", "program": "dft", "energy_above_hull_meV_per_atom": 41, "magnetic_order": "none"}, "notes_on_the_results": {"notes": ["By Löwdin's projections, Ga's p orbital along the axis of Vzz holds 0.38 electrons, and the two across it 0.39 each on average. These counts move charge from anions to cations, so they compare only between sites with like neighbours, and to about 0.03 electron. In our tests an imbalance of under 0.2 electron followed the gradient poorly.", "Where the asymmetry is near 1, Vzz's sign and axis say little."]}, "run_times": {"this_property": ["r²SCAN single point with electric field gradients (12 atoms, 210 k-points): 13 s on 16 vCPUs (Intel Xeon).", "r²SCAN single point (12 atoms, 210 k-points): 20 s on 16 vCPUs (Intel Xeon).", "Together these used 8.8 vCPU-minutes."]}}